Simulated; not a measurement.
{"formula": "Ce2Mn2C3", "space_group": "C2/m", "property": "plasma frequency and Fermi velocity", "method": {"name": "r²SCAN", "program": "The DFT code and BoltzTraP2 26.3.1", "known_error": "In our tests on 28 metals, its plasma frequencies missed the measured ones by 13% in the median and were mostly too high, most of all in the magnets Fe and FeSn, at 1.7 and 2.6 times the measured."}, "notes": ["BoltzTraP2 interpolated the bands from 2100 irreducible k-points. The sums over the Fermi surface are at 300 K, without spin–orbit coupling. The plasma frequency is Drude's, unscreened. All electrons are taken to have one mean free path λ, which isn't calculated. Correlations that make electrons heavier are left out.", "These are the figures of the magnetic order that is given, and can change much with that order.", "Where Ce's 4f states lie at the Fermi level, their correlation can make the real velocity and plasma frequency far lower.", "The remaining notes are on the crystal's structure and ground state.", "r²SCAN leaves the 4f electron of trivalent Ce at the Fermi level, which can make an insulator a metal. A partly filled 4f shell has several states in r²SCAN, and a calculation can end in one that is up to 0.1 eV per atom above the lowest.", "r²SCAN can give a metal moments that are too large, or that the real one lacks, and can choose the wrong order."], "structure": {"cell": {"a": 10.324, "b": 3.397, "c": 5.687, "beta": 103.9}, "sites": [["Ce", "4i", 0.3986, 0, 0.6805], ["Mn", "4i", 0.1611, 0, 0.8967], ["C", "2a", 0, 0, 0], ["C", "4i", 0.2863, 0, 0.2258]], "relaxed_in": "r²SCAN", "starting_structure": "a calculated one from the Alexandria database"}, "values": {"plasma_frequency_eV": 0.96, "rms_fermi_velocity_1e5_m_per_s": 1.02, "resistivity_times_mean_free_path_1e-16_ohm_m2": 59.6, "lowest_plasma_frequency_eV": 0.81, "highest_plasma_frequency_eV": 1.04, "resistivity_times_mean_free_path_along_best_axis_1e-16_ohm_m2": 52.6, "resistivity_times_mean_free_path_along_worst_axis_1e-16_ohm_m2": 80.9}, "ground_state": {"method": "r²SCAN", "program": "dft", "energy_above_hull_meV_per_atom": 19, "magnetic_order": "antiferromagnetic"}, "notes_on_the_results": {"notes": ["The plasma frequency is 1.04 eV along b, 1.02 at 29° from [101] and 0.81 at 4° from [10−1], with a root mean square of 0.96. On their own k-mesh, these sums have 0.47 states per eV and atom at the Fermi level.", "The resistivity times λ is 52.6 × 10⁻¹⁶ Ω m² along b, 52.7 at 19° from the normal to the ab plane and 80.9 at 19° from a, with a harmonic mean of 59.6."]}, "run_times": {"this_property": ["r²SCAN single point with band energies, 11 runs (14 atoms, 512 k-points, spin-polarised): from 36 s (bands at 125 k-points) to 1.7 min (bands at 525 k-points) on 16 vCPUs (Intel Xeon), summing to 12 min.", "BoltzTraP2, band interpolation and Boltzmann transport, 4 runs (14 atoms, 22 bands): from 4 s (125 irreducible k-points) to 25 s (2,100 irreducible k-points) on 4 vCPUs (AMD EPYC), summing to 43 s.", "Together these used 3.4 vCPU-hours."]}}